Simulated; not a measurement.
{"film": "amorphous In–Ga oxide (In:Ga = 1:1)", "defect": "an oxygen vacancy", "method": "Plane-wave PAW DFT in VASP 6.6.1, with the potentials In_d, Ga_d_GW, Zn, O and H, at 450 eV, in a periodic amorphous cell of about 72 metal atoms, made self-consistent at the one k-point (¼, ¼, ¼). Each run begins with a rough one in PBEsol, which in a charged cell gives a BRMIX warning, as it starts from neutral atoms. Every run is a single point at a structure that r²SCAN relaxed in our DFT code, in a cell that a learned potential had quenched. A defect's structure is a minimum from a search about one site. It needn't be the lowest there, nor its charge the stable one. The cell has one defect for about 100 O, and a uniform background cancels any charge. Its O are matched to the perfect film's by the least movement, which also names any vacant site, and a distance from the defect is from the nearest of that site and its H. r²SCAN and LAK are meta-GGAs, and HSE06 is a screened hybrid. A quadrupole coupling, as NMR sees it, is C_Q = eQV_zz/h, where V_zz is the largest principal value in size of the electric field gradient at the nucleus, with the atoms at rest and no spin. η is that tensor's asymmetry, from 0 to 1, and near 1 the sign of C_Q means little. Q is 2.85783 for ²H, −25.58 for ¹⁷O, 772 for ¹¹⁵In, 107 for ⁷¹Ga and 122 for ⁶⁷Zn, in mb (Pyykkö, Mol. Phys. 116, 1328, 2018), the last good to 8%. The cores are frozen, so their polarisation is left out. The atoms described are any H, any hydroxyl's O, the nearest metal to any H on metal and, where electrons are trapped, the nearby metal or pair of metals whose spheres gain most s electrons in r²SCAN. Beside an H, those must also match the metals that hold the electrons in our DFT code. If that leaves no O or no metal, the most changed one is added, which is that within 4 Å whose 1s level the defect moves most, up or down. In, Ga and Zn count as bonded to O within 2.65, 2.35 and 2.5 Å, and to H within 2.45, 2.2 and 2.25, and H to O within 1.3.", "film's_making": "The film is modelled by 8 cubic, periodic and stoichiometric cells of 180 atoms, with no surface and no hydrogen of their own. A learned potential cooled each from a melt, at 10 K/ps from 1,900 to 700 K, at no pressure. r²SCAN relaxed the cells to zero pressure, though a cube keeps a shear stress of about 1 GPa, and aged them: it put a vacancy (neutral, and +2) or a proton at each O, or a hydride beside each metal atom, relaxed, undid that and relaxed again, and kept any form that was over 0.04 eV lower with no O–O or metal–metal bond. A wider search can still find lower ones. A sputtered or ALD film isn't made so, and its structure may differ.", "known_errors": "Against PySCF's r²SCAN with all electrons in 11 small molecules, the gradients at In, Ga and Zn were on average 10 to 12% too small with the usual potentials, and 2 to 4% with semicore ones, which free the next s and p shells. With either they were about 4% too small at O, and 3% too large at H. In four cells of amorphous InGaZnO₄, semicore potentials raised In's by 10%, Ga's by 9% and Zn's by 4%. No value here is corrected for that. In five defects' cells with the usual potentials, a cutoff of 600 eV or four k-points moved an element's in r²SCAN by under 1% on average. No larger cell was tried, and no second code has repeated a film.", "lab_check": "Against seven measured couplings of Zn, Ga and O in crystalline oxides and hydroxides, r²SCAN's median miss was 20%, which misses our bar of 15%, LAK's 20% and HSE06's 18%. r²SCAN's were 20 to 26% too small at three Ga, 43% at the one Zn, and up to 17% too large at three O. With semicore potentials, which we tried afterwards, its median miss was 18%. We found none at In or H, or in a film.", "series": "Quadrupole couplings: oxygen vacancies in amorphous In–Ga oxide (In:Ga = 1:1)", "cell": {"name": "cell 1, site 78", "atoms_with_no_defect": "In36 Ga36 O108", "side_Å": 13.14, "film's_density_g/cm³": 6.02}, "charge": "+2", "metals_about_the_vacant_site_in_the_perfect_film": "InGa2", "atoms_within_4_Å_of_the_defect_or_described_below,_by_their_numbers_in_this_cell,_xyz_in_Å": "the vacant site: 0.00 0.00 0.00; O 163: -0.79 1.28 -0.46; In 33: 1.40 -1.51 -0.11; O 128: 1.63 0.06 1.26; Ga 49: -0.04 0.64 2.10; Ga 69: 0.61 1.54 -1.58; O 113: 1.67 0.00 -1.86; Ga 57: -2.49 0.58 -0.87; O 104: -0.25 -2.67 -0.44; O 145: -0.20 -1.24 2.55; O 178: -1.90 0.94 2.05; O 83: 0.20 2.54 1.67; O 80: -2.95 -0.74 0.30; Ga 62: -1.32 2.82 0.65; O 106: 1.98 2.44 -0.74; O 84: -2.22 -0.11 -2.50; In 5: -2.46 -2.64 -0.56; In 22: 1.82 -1.26 3.05; In 34: 3.60 0.98 -1.19; Ga 36: -3.33 -0.26 2.10; O 170: 0.22 2.25 -3.24; O 159: 3.36 -1.97 -0.73", "about_this_form": ["The film doesn't go back once this defect is undone, so its changes include a lasting rearrangement."], "nuclei": [{"nucleus": "¹⁷O of atom 113", "is": "the most changed O within 4 Å", "neighbours_(and_how_many_O_each_metal_has)": "Ga at 1.90 Å (4 O), Ga at 1.96 Å (4 O), In at 2.27 Å (5 O), In at 2.32 Å (5 O)", "from_the_defect_Å": 2.5, "in_the_perfect_film": "Ga at 1.84 Å (4 O), Ga at 1.85 Å (4 O), In at 2.12 Å (6 O)", "moved_from_there_Å": 0.35, "in_the_perfect_film_in_r²SCAN": {"C_Q_MHz": 3.7, "η": 0.33}, "C_Q_MHz": {"r²SCAN": -1.85, "LAK": -1.76, "HSE06": -1.88}, "η": {"r²SCAN": 0.9, "LAK": 0.85, "HSE06": 0.92}}, {"nucleus": "⁷¹Ga of atom 36", "is": "the most changed metal within 4 Å", "neighbours": "O at 1.87, 1.90, 1.91, 1.93 and 2.29 Å; nearest metal Ga at 3.10 Å", "from_the_defect_Å": 3.94, "in_the_perfect_film": "O at 1.88, 1.92, 1.92, 2.05 and 2.13 Å; nearest metal In at 3.19 Å", "moved_from_there_Å": 0.3, "in_the_perfect_film_in_r²SCAN": {"C_Q_MHz": 12.6, "η": 0.31}, "C_Q_MHz": {"r²SCAN": 25.3, "LAK": 25.6, "HSE06": 26.1}, "η": {"r²SCAN": 0.39, "LAK": 0.39, "HSE06": 0.39}}], "other_atoms_within_4_Å": {"columns": "the atom (and its neighbours), its distance from the defect in Å, C_Q in MHz in the perfect film in r²SCAN, the same here in r²SCAN, LAK and HSE06, and η here in r²SCAN", "rows": ["O 163 (Ga3, was In2Ga2) 1.57 2.82 -4.06 -3.86 -4.22 0.91", "In 33 (5 O, was 6 O) 2.06 241 316 313 337 0.57", "O 128 (In2Ga, was In3Ga) 2.06 -1.71 -3.39 -3.17 -3.56 0.76", "Ga 49 (5 O, was 6 O) 2.19 -21.3 20.0 20.1 20.6 0.25", "Ga 69 (4 O) 2.29 -19.8 13.8 13.8 14.3 0.42", "Ga 57 (4 O) 2.70 17.4 20.1 20.2 21.2 0.54", "O 104 (In2Ga, was InGa2) 2.72 4.45 5.89 5.41 6.17 0.67", "O 145 (In2Ga, was In3Ga) 2.84 2.65 3.90 3.55 4.14 0.79", "O 178 (InGa2, was InGa3) 2.95 -2.55 -3.33 -3.21 -3.41 0.60", "O 83 (InGa2) 3.05 5.74 4.68 4.41 4.84 0.55", "O 80 (InGa2) 3.05 5.56 6.61 6.21 6.82 0.12", "Ga 62 (5 O) 3.18 17.3 25.8 25.9 26.4 0.40", "O 106 (In3Ga) 3.23 -2.97 2.07 1.98 2.13 0.98", "O 84 (In2Ga, was InGa2) 3.35 3.70 3.90 3.52 4.14 0.65", "In 5 (5 O) 3.65 -150 145 144 153 0.71", "In 22 (5 O, was 6 O) 3.77 183 -169 -169 -179 0.87", "In 34 (5 O, was 6 O) 3.92 234 -210 -208 -224 0.68", "O 170 (In2Ga2) 3.95 -3.02 -3.57 -3.41 -3.68 0.22", "O 159 (InGa2, was In2Ga2) 3.96 3.36 4.77 4.44 5.01 0.42"]}, "run_times": ["r²SCAN ground state, with core levels and field gradients, in VASP, 2 runs (179 to 180 atoms): 757 to 832 s each on 16 vCPUs (AMD EPYC, Intel Xeon).", "LAK ground state, with core levels and field gradients, in VASP (179 atoms): 781 s on 16 vCPUs (AMD EPYC).", "HSE06 ground state, with core levels and field gradients, in VASP (179 atoms): 3,970 s on 16 vCPUs (AMD EPYC)."]}